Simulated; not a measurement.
{"material": "amorphous Ti₀.₆Ga₀.₄O₁.₁N₀.₄₇ on GaN", "family": "amorphous insulators on GaN and silicon carbide", "design": {"channel": "GaN", "host": "Ti", "guest": "Ga", "share": 0.4, "nitrogen": 0.3}, "what": "one cell of amorphous Ti₀.₆Ga₀.₄O₁.₁N₀.₄₇", "formula": "Ga18Ti27N22O48", "method": "Quenched from the melt with the learned potential PET-MAD, which also gave the vibrations, and relaxed with its cell in r²SCAN (our DFT code). The gap with vibrations is from one snapshot, so its difference from the gap at rest is noisy. A gap is at Γ. It passes over one filled level for every 20 anions, and up to as many empty ones that are spread over fewer than ten atoms. The optical permittivity is from r²SCAN in VASP.", "check_against_measurements": {"summary": "Barriers for holes were compared with 18 photoemission values from three groups, mostly of simple oxides on GaN. A change of insulator within one group's values was 0.63 eV off, against 1.03 eV for predicting no change, but among the metal oxides alone it was hardly better than predicting no change. Barriers for electrons failed the same check (1.6 eV off, no better than no change), and oxynitrides, the interface's own dipole and the other properties are unchecked.", "properties": {"barrier for holes": {"bar": "missed, with an error in a change of 0.63 eV, where 0.5 was allowed and predicting no change gives 1.03", "least_change_taken_as_resolved": "0.65 eV"}}, "failed": {"barrier for electrons": "an error in a change of 1.63 eV, against a bar of 0.50 and 1.60 for predicting no change"}}, "known_limit": "Against 12 measured cases on GaN and SiC, ten of this method's conduction edges were within about 0.8 eV, as often high as low. MgO's was about 3 eV too low, and that of an oxide of Al and Ti 1.5 eV too high. So a change in the barrier for electrons between insulators was no better than predicting none.", "caveats": ["By our own rule, a cell is partly crystallised if its cations' strongest Bragg peak is over half a perfect crystal's. Glassy ones have 0.15 to 0.4 of it, and some lie between.", "The hybrid's gaps of these glasses can miss those of real films by about 2 eV either way. Silica's is 9.9 eV against a measured 8.9 (Afanas'ev and Stesmans, 2000), and MgO's barriers on GaN are 2.3 eV for holes and 0.1 for electrons, against a measured 1.2 and 2.8 (Supardan and colleagues, 2019)."], "quench_ps": 14.7, "partly_crystallised": false, "density_g_cm3": 4.023, "optical_permittivity_zz": 5.126, "gap_ev": {"r2scan": 2.588, "hse06": 3.563, "dielectric_dependent_pbe0": 3.849, "dielectric_dependent_pbe0_with_vibrations": 3.642}, "cations": {"Ga": {"anions_around": 4.167, "median_bond_angstrom": 1.901}, "Ti": {"anions_around": 5.296, "median_bond_angstrom": 1.948}}, "largest_force_left_ev_angstrom": 0.043, "structure_from_learned_potential": {"lattice_angstrom": [[11.42, 0.0, 0.0], [0.0, 11.42, 0.0], [0.0, 0.0, 11.42]], "sites_fractional": [["N", 0.7347, 0.1772, 0.0736], ["Ti", 0.173, 0.1465, 0.5507], ["Ti", 0.2702, 0.4183, 0.3863], ["O", 0.045, 0.9037, 0.1877], ["O", 0.5495, 0.9404, 0.4059], ["N", 0.2569, 0.0164, 0.0412], ["O", 0.7615, 0.6425, 0.4506], ["Ti", 0.3777, 0.1804, 0.3879], ["O", 0.2964, 0.6101, 0.9636], ["N", 0.0528, 0.3599, 0.8726], ["N", 0.3145, 0.8264, 0.5122], ["O", 0.281, 0.2724, 0.4873], ["O", 0.4249, 0.3397, 0.3182], ["O", 0.51, 0.6492, 0.559], ["N", 0.5197, 0.6002, 0.8424], ["Ti", 0.2219, 0.0369, 0.8879], ["Ti", 0.8105, 0.5928, 0.043], ["O", 0.2401, 0.8975, 0.8028], ["O", 0.8516, 0.5781, 0.824], ["Ti", 0.9729, 0.2391, 0.7725], ["Ti", 0.8481, 0.6719, 0.3163], ["Ga", 0.1489, 0.8682, 0.5243], ["Ti", 0.1449, 0.6467, 0.0062], ["Ti", 0.781, 0.3588, 0.5718], ["Ga", 0.7112, 0.9023, 0.004], ["O", 0.315, 0.051, 0.4573], ["Ga", 0.3241, 0.1282, 0.1392], ["Ga", 0.7974, 0.7318, 0.8228], ["Ga", 0.3675, 0.6696, 0.4626], ["O", 0.8734, 0.968, 0.0252], ["N", 0.1194, 0.8185, 0.9754], ["O", 0.6589, 0.3958, 0.4617], ["O", 0.0973, 0.5042, 0.0902], ["O", 0.8145, 0.9982, 0.4434], ["N", 0.6262, 0.2897, 0.8915], ["Ga", 0.4538, 0.375, 0.1563], ["O", 0.4741, 0.8655, 0.7343], ["O", 0.6785, 0.4695, 0.6661], ["O", 0.1537, 0.0025, 0.6129], ["Ti", 0.209, 0.3244, 0.8151], ["N", 0.1101, 0.3872, 0.3529], ["Ga", 0.197, 0.596, 0.6398], ["N", 0.0842, 0.6292, 0.8396], ["O", 0.5285, 0.1822, 0.4582], ["Ga", 0.3161, 0.8321, 0.6803], ["N", 0.48, 0.5378, 0.121], ["N", 0.7148, 0.7384, 0.9738], ["O", 0.2892, 0.5167, 0.2526], ["Ti", 0.0274, 0.4916, 0.4506], ["Ti", 0.9306, 0.9422, 0.3262], ["Ga", 0.4384, 0.2732, 0.9124], ["Ga", 0.6005, 0.2936, 0.3522], ["N", 0.3406, 0.6633, 0.7182], ["O", 0.8634, 0.4225, 0.051], ["O", 0.4087, 0.7384, 0.3207], ["Ti", 0.5932, 0.1143, 0.1629], ["O", 0.917, 0.088, 0.6868], ["Ga", 0.6167, 0.5285, 0.223], ["Ti", 0.5609, 0.6413, 0.9991], ["O", 0.2355, 0.1915, 0.2613], ["O", 0.3082, 0.1753, 0.8424], ["O", 0.6387, 0.0238, 0.6131], ["Ti", 0.9093, 0.0043, 0.829], ["N", 0.7582, 0.6034, 0.1964], ["O", 0.4441, 0.0914, 0.254], ["Ti", 0.6479, 0.0511, 0.4506], ["Ga", 0.0758, 0.2224, 0.2959], ["O", 0.2989, 0.3825, 0.9343], ["O", 0.671, 0.1408, 0.3033], ["O", 0.461, 0.3952, 0.7954], ["O", 0.8895, 0.4164, 0.4751], ["O", 0.0302, 0.8776, 0.4251], ["Ti", 0.3857, 0.9144, 0.3789], ["O", 0.9375, 0.0917, 0.2587], ["Ga", 0.8895, 0.1298, 0.1104], ["O", 0.7711, 0.2077, 0.5356], ["Ti", 0.3547, 0.5309, 0.8377], ["N", 0.2538, 0.5499, 0.4875], ["O", 0.1324, 0.7572, 0.6462], ["Ti", 0.6178, 0.4451, 0.8198], ["O", 0.4636, 0.7521, 0.0738], ["O", 0.0605, 0.0523, 0.87], ["O", 0.2414, 0.4551, 0.7302], ["Ti", 0.0858, 0.7937, 0.8112], ["N", 0.002, 0.609, 0.338], ["Ti", 0.6343, 0.5589, 0.4934], ["O", 0.8398, 0.8258, 0.2683], ["N", 0.7096, 0.9939, 0.857], ["Ga", 0.9032, 0.1115, 0.523], ["N", 0.2073, 0.7077, 0.1584], ["Ti", 0.6277, 0.9256, 0.7277], ["O", 0.1233, 0.2306, 0.6935], ["O", 0.68, 0.7713, 0.713], ["O", 0.2843, 0.9206, 0.2595], ["O", 0.5503, 0.5606, 0.3649], ["O", 0.9462, 0.6827, 0.0586], ["Ti", 0.7125, 0.3509, 0.0518], ["Ga", 0.7127, 0.1533, 0.9061], ["Ti", 0.5026, 0.6991, 0.7145], ["Ga", 0.9716, 0.8415, 0.0539], ["O", 0.8777, 0.1764, 0.8902], ["Ga", 0.1308, 0.5715, 0.2383], ["N", 0.6311, 0.3617, 0.1988], ["N", 0.6687, 0.5024, 0.9788], ["Ti", 0.9896, 0.5107, 0.7787], ["O", 0.6139, 0.971, 0.1098], ["O", 0.8876, 0.3519, 0.707], ["O", 0.0406, 0.5292, 0.6226], ["Ti", 0.1928, 0.8783, 0.1331], ["Ga", 0.0196, 0.3736, 0.0379], ["O", 0.0174, 0.2405, 0.1275], ["N", 0.9233, 0.842, 0.8073], ["Ti", 0.374, 0.6651, 0.1765], ["N", 0.0455, 0.1588, 0.4546], ["N", 0.4461, 0.2291, 0.0728]]}, "structure_after_r2scan": {"lattice_angstrom": [[11.402, -0.236, 0.224], [-0.236, 11.339, -0.108], [0.224, -0.108, 11.579]], "sites_fractional": [["N", 0.7362, 0.1792, 0.0755], ["Ti", 0.1708, 0.1376, 0.5476], ["Ti", 0.266, 0.4175, 0.3791], ["O", 0.0531, 0.9146, 0.1904], ["O", 0.5473, 0.9461, 0.4041], ["N", 0.2666, 0.0159, 0.0376], ["O", 0.7633, 0.6444, 0.4569], ["Ti", 0.378, 0.1867, 0.385], ["O", 0.293, 0.6114, 0.9541], ["N", 0.04, 0.3684, 0.859], ["N", 0.3208, 0.8198, 0.51], ["O", 0.2758, 0.27, 0.4837], ["O", 0.4074, 0.3435, 0.3109], ["O", 0.5206, 0.6605, 0.565], ["N", 0.522, 0.6029, 0.8463], ["Ti", 0.2215, 0.0254, 0.8883], ["Ti", 0.8063, 0.6023, 0.0574], ["O", 0.246, 0.8921, 0.7988], ["O", 0.8312, 0.5684, 0.8113], ["Ti", 0.9592, 0.2407, 0.7621], ["Ti", 0.8518, 0.6755, 0.3229], ["Ga", 0.1525, 0.8574, 0.5251], ["Ti", 0.1444, 0.6518, 0.001], ["Ti", 0.7717, 0.3581, 0.5717], ["Ga", 0.7143, 0.9023, 0.0066], ["O", 0.3133, 0.0494, 0.4504], ["Ga", 0.3275, 0.1302, 0.1395], ["Ga", 0.7927, 0.7258, 0.8246], ["Ga", 0.3922, 0.6598, 0.4537], ["O", 0.8766, 0.9697, 0.0271], ["N", 0.1199, 0.8237, 0.9731], ["O", 0.6671, 0.4004, 0.4529], ["O", 0.0932, 0.5096, 0.0835], ["O", 0.8109, 0.9947, 0.4414], ["N", 0.6766, 0.3055, 0.8828], ["Ga", 0.458, 0.3742, 0.1557], ["O", 0.4768, 0.8674, 0.7388], ["O", 0.6703, 0.4725, 0.6562], ["O", 0.1547, 0.9954, 0.6124], ["Ti", 0.1944, 0.3236, 0.8028], ["N", 0.103, 0.3771, 0.3607], ["Ga", 0.2078, 0.5877, 0.6345], ["N", 0.0715, 0.6294, 0.843], ["O", 0.5282, 0.1907, 0.4496], ["Ga", 0.3202, 0.8241, 0.6756], ["N", 0.4786, 0.5428, 0.1311], ["N", 0.7154, 0.7376, 0.9788], ["O", 0.2745, 0.5214, 0.2487], ["Ti", 0.0261, 0.4895, 0.451], ["Ti", 0.9463, 0.9483, 0.3334], ["Ga", 0.3988, 0.275, 0.9181], ["Ga", 0.6179, 0.2912, 0.3459], ["N", 0.3433, 0.6572, 0.7195], ["O", 0.8621, 0.4346, 0.0525], ["O", 0.413, 0.7406, 0.3146], ["Ti", 0.6063, 0.1062, 0.1705], ["O", 0.9071, 0.0843, 0.6882], ["Ga", 0.6058, 0.5346, 0.2386], ["Ti", 0.5582, 0.6443, 0.0017], ["O", 0.2309, 0.1812, 0.2617], ["O", 0.2894, 0.1737, 0.8372], ["O", 0.6375, 0.0229, 0.6136], ["Ti", 0.9116, 0.9998, 0.8307], ["N", 0.7521, 0.61, 0.2088], ["O", 0.4501, 0.1044, 0.2462], ["Ti", 0.6508, 0.0544, 0.4543], ["Ga", 0.0737, 0.2131, 0.3026], ["O", 0.2754, 0.3849, 0.9276], ["O", 0.685, 0.14, 0.3044], ["O", 0.4718, 0.3884, 0.8228], ["O", 0.8872, 0.4166, 0.4796], ["O", 0.035, 0.8702, 0.4275], ["Ti", 0.3862, 0.9127, 0.3805], ["O", 0.9434, 0.1019, 0.2575], ["Ga", 0.8921, 0.1348, 0.1106], ["O", 0.7649, 0.2036, 0.5313], ["Ti", 0.3575, 0.5255, 0.8382], ["N", 0.265, 0.5472, 0.4832], ["O", 0.1387, 0.7497, 0.6491], ["Ti", 0.6342, 0.4479, 0.8289], ["O", 0.4594, 0.7548, 0.0686], ["O", 0.0625, 0.0351, 0.8651], ["O", 0.2528, 0.4475, 0.7217], ["Ti", 0.0829, 0.7936, 0.8114], ["N", 0.0003, 0.6048, 0.3379], ["Ti", 0.6364, 0.5575, 0.5055], ["O", 0.853, 0.8299, 0.2777], ["N", 0.7076, 0.9928, 0.8644], ["Ga", 0.8956, 0.1065, 0.5288], ["N", 0.2065, 0.7123, 0.1508], ["Ti", 0.6308, 0.9277, 0.7311], ["O", 0.1124, 0.2276, 0.6869], ["O", 0.6808, 0.7741, 0.7201], ["O", 0.2924, 0.919, 0.2562], ["O", 0.5364, 0.5597, 0.383], ["O", 0.9432, 0.691, 0.0705], ["Ti", 0.7148, 0.3585, 0.0478], ["Ga", 0.7197, 0.1541, 0.9112], ["Ti", 0.5051, 0.7012, 0.7217], ["Ga", 0.9769, 0.8508, 0.0608], ["O", 0.8869, 0.1711, 0.8904], ["Ga", 0.1249, 0.5794, 0.2303], ["N", 0.6253, 0.3668, 0.2016], ["N", 0.6635, 0.5055, 0.9901], ["Ti", 0.979, 0.5116, 0.7733], ["O", 0.6232, 0.9599, 0.125], ["O", 0.8756, 0.3509, 0.7006], ["O", 0.048, 0.5229, 0.6226], ["Ti", 0.2018, 0.8837, 0.1336], ["Ga", 0.0154, 0.3785, 0.0258], ["O", 0.0182, 0.2443, 0.1065], ["N", 0.9208, 0.8367, 0.8058], ["Ti", 0.3708, 0.668, 0.1758], ["N", 0.0429, 0.1374, 0.4562], ["N", 0.4413, 0.2361, 0.0626]]}, "run_times": ["r²SCAN and HSE06 on the channel's crystal in our DFT code (4 atoms): 11 s on 16 vCPUs (Intel Xeon).", "melt, quench and vibrations of the glass with PET-MAD, 6 runs (115 atoms): 1,394 to 2,117 s each on 4 vCPUs (AMD EPYC, Intel Xeon).", "r²SCAN relaxation of the glass in our DFT code, 6 runs (115 atoms): 445 to 1,252 s each on 16 vCPUs (AMD EPYC, Intel Xeon).", "levels of the glass in our DFT code, once with HSE06 and twice with dielectric-dependent PBE0, 6 runs (115 atoms): 505 to 1,079 s each on 16 vCPUs (AMD EPYC, Intel Xeon).", "melt and quench of the insulator on the channel with PET-MAD, 10 runs (299 atoms): 1,449 to 1,948 s each on 16 vCPUs (AMD EPYC).", "r²SCAN relaxation of the stack in our DFT code, 10 runs (389 atoms): 359 to 1,301 s each on 16 vCPUs (AMD EPYC, Intel Xeon)."]}